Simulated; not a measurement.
{"formula": "BaCaAlF7", "space_group": "P2/c", "property": "electronic permittivity and Born charges", "method": {"name": "HSE06 perturbation theory, with the ions held, on the structure from r²SCAN", "program": "dft", "known_error": "In our tests of HSE06 on 19 crystals without moments, the electronic permittivity was typically 2% from the measured one, and at worst 35% too low."}, "notes": ["The indices and the reflectance, at normal incidence, hold well below the gap and above the vibrations, and the polarisability is by Clausius and Mossotti's relation. A single permittivity is a mean over directions, and the single index and the reflectance follow from the mean electronic permittivity. The principal indices are listed lowest first, and the birefringence is their spread.", "Tensors have x along a and y in the plane of a and b, and a Born tensor is that of the atom at its site's listed position, with a row for each direction of the field. An element's sites are numbered in the structure's order.", "The structure's stability wasn't tested in HSE06.", "The remaining notes are on the crystal's structure and ground state.", "The gap of a halide in r²SCAN is typically 25 to 35% too narrow, by our tests."], "structure": {"cell": {"a": 5.349, "b": 5.366, "c": 19.323, "beta": 103.73}, "sites": [["Ba", "4g", 0.1822, 0.2389, 0.4325], ["Ca", "2e", 0, 0.6784, 0.25], ["Ca", "2f", 0.5, 0.2051, 0.25], ["Al", "4g", 0.3183, 0.226, 0.6195], ["F", "4g", 0.0041, 0.282, 0.5606], ["F", "4g", 0.1581, 0.0304, 0.6756], ["F", "4g", 0.224, 0.3612, 0.3079], ["F", "4g", 0.2619, 0.4848, 0.674], ["F", "4g", 0.3398, 0.0464, 0.0658], ["F", "4g", 0.3838, 0.8604, 0.3188], ["F", "4g", 0.4639, 0.4076, 0.5641]], "relaxed_in": "r²SCAN", "starting_structure": "a measured one from the Crystallography Open Database"}, "values": {"electronic_permittivity": 2.14, "refractive_index": 1.46, "principal_refractive_indices": [1.459, 1.46, 1.474], "birefringence": 0.014, "reflectance_below_the_gap": 0.035, "electronic_polarisability_Å3_per_formula_unit": 8.88, "electronic_permittivity_tensor": [[2.14, 0, -0.01], [0, 2.13, 0], [-0.01, 0, 2.17]], "born_charges_e": [{"site": "Ba", "mean": 2.63, "tensor": [[2.58, 0.14, -0.05], [0.13, 2.54, -0.02], [-0.06, -0.03, 2.77]]}, {"site": "Ca1", "mean": 2.37, "tensor": [[2.42, 0, 0.04], [0, 2.37, 0], [0.04, 0, 2.33]]}, {"site": "Ca2", "mean": 2.38, "tensor": [[2.39, 0, -0.1], [0, 2.39, 0], [-0.12, 0, 2.34]]}, {"site": "Al", "mean": 2.83, "tensor": [[2.76, -0.04, -0.04], [-0.02, 2.78, -0.02], [0, 0.01, 2.93]]}, {"site": "F1", "mean": -1.12, "tensor": [[-1.1, 0.13, -0.06], [0.09, -1.18, 0.02], [-0.07, 0.02, -1.08]]}, {"site": "F2", "mean": -1.11, "tensor": [[-1.07, -0.04, 0.04], [-0.04, -1.1, 0.03], [0.03, 0.02, -1.16]]}, {"site": "F3", "mean": -1.21, "tensor": [[-1.15, 0.2, 0.21], [0.18, -1.09, 0.18], [0.21, 0.19, -1.4]]}, {"site": "F4", "mean": -1.09, "tensor": [[-0.98, 0.02, 0.07], [0.02, -1.17, -0.22], [0.07, -0.22, -1.12]]}, {"site": "F5", "mean": -1.12, "tensor": [[-1.19, -0.11, 0.04], [-0.14, -1.12, 0.08], [0.03, 0.08, -1.04]]}, {"site": "F6", "mean": -1.08, "tensor": [[-1.16, -0.04, -0.23], [-0.05, -0.97, 0.06], [-0.24, 0.08, -1.12]]}, {"site": "F7", "mean": -1.1, "tensor": [[-1.09, -0.33, 0.07], [-0.33, -1.08, 0.05], [0.05, 0.04, -1.11]]}]}, "ground_state": {"method": "r²SCAN", "program": "dft", "energy_above_hull_meV_per_atom": 0, "magnetic_order": "none"}, "run_times": {"this_property": ["HSE06 single point (40 atoms, 9 k-points): 33 s on 16 vCPUs (AMD EPYC).", "HSE06 DFPT permittivity and Born charges with their ground state (40 atoms, 9 k-points): 7.2 min on 32 vCPUs (AMD EPYC).", "Together these used 4.0 vCPU-hours."]}}